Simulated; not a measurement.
{"formula": "CaGa2O4", "space_group": "Pna2_1", "property": "relaxed structure and ground state", "method": {"name": "r²SCAN+D3", "program": "dft", "in_general": "The crystal is relaxed with density functional theory in a plane-wave PAW code, using r²SCAN+D3, with spin. That is r²SCAN, a meta-GGA functional, with the D3(BJ) correction for dispersion forces. DFT starts from a learned potential's guess (PET-MAD or PET-OMat) where that lies near the starting structure, and from the starting structure too where the guess goes far. A few collinear magnetic orders are tried wherever a moment survives, and the relaxation keeps the starting symmetry unless such an order lowers it. All this is at 0 K, for perfectly ordered crystals, without zero-point energy, spin–orbit coupling or a Hubbard U. D3 adds an attraction between pairs of atoms, whose strength goes by their elements and their numbers of neighbours. It is used with Becke–Johnson damping and without its three-body term. D4 has one, but its pair terms differ too, since they depend on charges and have other fitted numbers. In the binding between layers, chains or molecules, that difference outweighed the triples in about half of 38 crystals that we compared. For some elements the pairs' strength can change abruptly with the number of neighbours, which put steps of up to 75 meV per atom in the energies of their measured crystals as we scaled the cells. Such steps turned up with Cr, Mn, Fe, Co, Ni, Ge, Mo, Tc, Ru, Pd, In, Sn, W, Re, Tl and Pb, though seldom with some of them."}, "values": {"volume_Å3_per_atom": 12.84, "density_g_per_cm3": 4.5, "formation_energy_eV_per_atom": -2.494, "band_gap_eV": 3.81, "least_direct_gap_eV": 3.81, "magnetic_order": "none"}, "structure": {"cell": {"a": 10.308, "b": 7.673, "c": 9.093}, "sites": [["Ca", "4a", 0.1151, 0, 0], ["Ca", "4a", 0.1784, 0.4912, 0.0493], ["Ga", "4a", 0.0933, 0.6867, 0.6736], ["Ga", "4a", 0.1177, 0.2832, 0.675], ["Ga", "4a", 0.128, 0.6917, 0.3465], ["Ga", "4a", 0.1523, 0.2383, 0.3474], ["O", "4a", 0.0318, 0.4761, 0.6094], ["O", "4a", 0.0438, 0.2417, 0.8562], ["O", "4a", 0.0475, 0.17, 0.196], ["O", "4a", 0.0933, 0.1314, 0.518], ["O", "4a", 0.1776, 0.6608, 0.8479], ["O", "4a", 0.197, 0.4703, 0.3195], ["O", "4a", 0.2061, 0.7444, 0.5241], ["O", "4a", 0.2027, 0.7966, 0.181]], "relaxed_in": "r²SCAN+D3", "starting_structure": "a measured one from the Crystallography Open Database", "before_relaxation": {"space_group": "Pna2_1", "cell": {"a": 10.189, "b": 7.725, "c": 9.032}, "sites": [["Ca", "4a", 0.114, 0.0009, 0], ["Ca", "4a", 0.1777, 0.4919, 0.0477], ["Ga", "4a", 0.094, 0.6867, 0.671], ["Ga", "4a", 0.1174, 0.2848, 0.6718], ["Ga", "4a", 0.1286, 0.6914, 0.3439], ["Ga", "4a", 0.1521, 0.2415, 0.3446], ["O", "4a", 0.031, 0.482, 0.6108], ["O", "4a", 0.045, 0.238, 0.8538], ["O", "4a", 0.048, 0.169, 0.1938], ["O", "4a", 0.094, 0.131, 0.5188], ["O", "4a", 0.179, 0.668, 0.8458], ["O", "4a", 0.196, 0.473, 0.3218], ["O", "4a", 0.202, 0.76, 0.5228], ["O", "4a", 0.203, 0.791, 0.1788]]}}, "measured": ["Measured at an unlisted temperature: a = 10.189 Å, b = 7.725 Å and c = 9.032 Å (Zeitschrift für anorganische und allgemeine Chemie, 1973; COD 2002270). The relaxed volume is 1.2% larger. In the measured cell, the relaxed fractional coordinates put every atom within 0.13 Å of its measured place."], "notes_on_the_results": {"notes": ["Relaxed CaGa₂O₄: space group Pna2_1, 56 atoms in the primitive cell, 12.84 Å³ per atom, 4.50 g/cm³", "Neighbours: Ca1 has 7 O (6 at 2.32 to 2.64 and 1 at 3.02 Å) [1 more O at 3.49 Å]. Ca2 has 7 O at 2.25 to 2.95 Å [1 more O at 3.11 Å]. Ga1, Ga2 and Ga4 have 4 O at 1.82 to 1.86 Å [GaO₄, with angles of 94 to 128°]. Ga3 has 4 O at 1.84 to 1.87 Å [GaO₄ tetrahedron, angles 97 to 129°]. O1 and O3 have 2 Ga at 1.82 to 1.83 Å (112 to 116° apart) and 1 Ca at 2.25 to 2.32 Å. O2 and O5 have 2 Ga at 1.82 to 1.85 Å (108 to 115° apart) and 2 Ca (1 at 2.25 to 2.39 and 1 at 2.95 to 3.02 Å). O4 and O8 have 2 Ga at 1.86 to 1.87 Å (109 to 114° apart) and 2 Ca at 2.38 to 2.64 Å. O6 has 2 Ga at 1.86 Å (140° apart) and 2 Ca at 2.47 and 2.55 Å. O7 has 2 Ga at 1.84 and 1.85 Å (108° apart) and 2 Ca at 2.25 and 2.64 Å. The shortest Ga–Ga distance is 2.98 Å, Ca–Ga 3.15 Å and Ca–Ca 3.85 Å.", "Formation energy: −2.494 eV per atom, from fcc Ca (space group Fm-3m), α-Ga (space group Cmce) and O₂ molecules.", "Magnetism: no moments survive from a start with parallel spins.", "Band gap (r²SCAN+D3): 3.81 eV, direct, at Γ. The valence bands are as high at a point near k = (0, 0, 0.39), to within 0.01 eV. Here k is in the reciprocal axes of the conventional cell."]}, "run_times": {"this_calculation": ["The learned potential PET-MAD, first guess at the structure, which DFT may not use (56 atoms): 25 s on 4 vCPUs (AMD EPYC).", "r²SCAN+D3 single point, 2 runs (56 atoms): 36 s (3×3×3 k-mesh, spin-polarised) and 80 s (72 k-points) on 16 vCPUs.", "r²SCAN+D3 relaxation (56 atoms, 3×3×3 k-mesh, 5 steps): 43 s on 16 vCPUs (AMD EPYC).", "r²SCAN+D3 single point with band energies, 2 runs (56 atoms, 3×3×3 k-mesh): 34 s (bands at 15 k-points) and 53 s (bands at 48 k-points) on 16 vCPUs (AMD EPYC).", "s-dftd3, D3 dispersion energies at several volumes (56 atoms): 2 s on 4 vCPUs (Intel Xeon).", "Together these used 67 vCPU-minutes."]}}